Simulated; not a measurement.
{"formula": "ZnGaF5", "space_group": "Immm", "property": "effective masses", "method": {"name": "r²SCAN without spin–orbit coupling or phonons, as the bare bands' conductivity masses, averaged over each edge's carriers at 300 K", "program": "The DFT code and BoltzTraP2 26.3.1", "known_error": "In our tests against HSE06 with spin–orbit coupling, r²SCAN's mean masses were 8% off for the electrons of 12 semiconductors and 13% off for the holes of nine, which were mostly too light."}, "notes": ["A carrier's mass is the harmonic mean over directions.", "The distance to the next band is the least at one k-point, among the states within 0.1 eV of the edge.", "Coordinates of k are in the reciprocal axes of the conventional cell.", "The remaining notes are on the crystal's structure and ground state.", "The gap of a halide in r²SCAN is typically 25 to 35% too narrow, by our tests."], "values": {"electron_mass_mₑ": 0.46, "electron_masses_by_direction_mₑ": {"along c": 0.44, "along a": 0.45, "along b": 0.49}, "electron_density_of_states_mass_mₑ": 0.46, "effective_density_of_conduction_states_at_300_K_per_cm3": 7.8e+18, "conduction_bottom_at": "Γ", "distance_to_the_next_conduction_band_eV": "over 5", "hole_mass_mₑ": 2.1, "hole_masses_by_direction_mₑ": {"along c": 1.3, "along a": 2.3, "along b": 4.8}, "hole_density_of_states_mass_mₑ": 3.6, "effective_density_of_valence_states_at_300_K_per_cm3": 1.7e+20, "valence_top_at": "zone-boundary point k = (0.5, 0.5, 0)", "distance_to_the_next_valence_band_eV": 0.53}, "structure": {"cell": {"a": 3.691, "b": 6.256, "c": 7.526}, "sites": [["Zn", "2a", 0, 0, 0], ["Ga", "2c", 0.5, 0.5, 0], ["F", "2d", 0.5, 0, 0.5], ["F", "4h", 0, 0.3013, 0.5], ["F", "4i", 0, 0, 0.2497]], "relaxed_in": "r²SCAN", "starting_structure": "a calculated one from the Alexandria database"}, "ground_state": {"method": "r²SCAN", "program": "dft", "energy_above_hull_meV_per_atom": 60, "magnetic_order": "none"}, "notes_on_the_results": {"notes": ["Electrons, whose edge lies at Γ: 0.44 mₑ along c, 0.45 along a and 0.49 along b, with a harmonic mean of 0.46. Their density-of-states mass, with all bands and valleys, is 0.46 mₑ. At the edge's own wavevector, the next band lies 5.42 eV higher. Among the states within 0.1 eV of the edge, that vertical distance falls to about 5.16 eV."]}, "run_times": {"this_property": ["r²SCAN single point with band energies, 5 runs (7 atoms, 96 k-points): from 8 s (bands at 106 k-points) to 13 s (bands at 320 k-points) on 4 vCPUs (AMD EPYC), summing to 53 s.", "BoltzTraP2, band interpolation and Boltzmann transport (7 atoms, 2 bands, 549 irreducible k-points): 7 s on 4 vCPUs (AMD EPYC).", "Together these used 4.0 vCPU-minutes."]}}